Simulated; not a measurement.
{"formula": "Rh3Zn4", "space_group": "R-3", "property": "electric field gradients and quadrupole couplings", "method": {"name": "r²SCAN", "program": "dft", "known_error": "In our tests on 74 crystals, 83 quadrupole couplings of various elements lay typically 10% from the measured ones, and within 25% four times in five, though small ones can be far off."}, "notes": ["The gradients are for atoms at rest. Vzz is the tensor's principal value of largest size. A coupling is the size of eQVzz/h, for the isotope's tabulated quadrupole moment Q (Stone, IAEA, INDC(NDS)-0833, 2021). A site's number counts its element's sites in the structure's order."], "caution": "Some of these results are doubtful; see the notes after them.", "structure": {"cell": {"a": 11.197, "c": 5.161}, "sites": [["Rh", "18f", 0.0478, 0.2312, 0.1812], ["Zn", "3a", 0, 0, 0], ["Zn", "3b", 0, 0, 0.5], ["Zn", "18f", 0.0502, 0.2472, 0.6759]], "relaxed_in": "r²SCAN", "starting_structure": "a calculated one from the Alexandria database"}, "values": {"sites": {"Rh": {"Vzz_1e21_V_per_m2": 2.58, "asymmetry": 1.0}, "Zn1": {"Vzz_1e21_V_per_m2": 3.86, "asymmetry": 0.0, "Vzz_axis": "along c (towards a neighbouring Zn)", "isotope": "67Zn", "quadrupole_coupling_size_MHz": 11.4, "highest_NQR_line_MHz": 3.41}, "Zn2": {"Vzz_1e21_V_per_m2": -0.13, "asymmetry": 0.0, "Vzz_axis": "along c (towards a neighbouring Zn)", "isotope": "67Zn", "quadrupole_coupling_size_MHz": 0.384, "highest_NQR_line_MHz": 0.115}, "Zn3": {"Vzz_1e21_V_per_m2": 1.78, "asymmetry": 0.28, "Vzz_axis": "along its bonds to Rh and Zn", "isotope": "67Zn", "quadrupole_coupling_size_MHz": 5.26, "highest_NQR_line_MHz": 1.55}}}, "ground_state": {"method": "r²SCAN", "program": "dft", "energy_above_hull_meV_per_atom": 0, "magnetic_order": "none"}, "notes_on_the_results": {"notes": ["At Rh, a coarser mesh of k-points may change the gradient by up to a quarter, or by 0.04 × 10²¹ V/m² where it is small.", "Where the asymmetry is near 1, Vzz's sign and axis say little."]}, "run_times": {"this_property": ["r²SCAN single point with electric field gradients, 2 runs (14 atoms): 12 s (490 k-points) and 20 s (1,080 k-points) on 16 vCPUs (AMD EPYC)."]}}